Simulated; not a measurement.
{"formula": "InAlP2", "space_group": "P-4m2", "property": "a dopant's or impurity's charge states, levels and formation energy", "of": {"defect": "O on P's site"}, "series": ["Guests on P's site in InAlP2 (P-4m2)", "O on P's site in different crystals"], "results": {"r²SCAN": {"method": {"name": "r²SCAN supercell at one k-point, searched from several starting structures in PBEsol, corrected for its size, and set against HSE06's band edges, with the energies of the states that are stable or nearly so from a larger supercell of 96 atoms", "program": "VASP 6.6.1 for the supercells and the alignment of the band edges, and our DFT code for the host's permittivities, gap in HSE06 and competing phases, with our own scripts for the search, the relaxations and the size correction", "known_error": "As it's run here, 16 levels of single donors were 0.12 eV from measured ones on average, or 39% of their mean depth. It gave no value for 4 more, which may be the harder ones. The tests of the method as it's run here weren't blind: the calculation, and our rules for which values count, were refined after results on those cases had been seen, though nothing was fitted to them. With earlier builds and no larger supercell, a blind test missed our pass mark on 20 donors, whose depths were 0.15 eV from measured ones on average (75% of the mean depth). Formation energies were checked only for 8 interstitial 3d metals in Si, and were 0.43 eV (16%) from measured ones on average, and mostly too low.", "formation_energies": "They are VASP's, all raised by 0.10 eV, which is our DFT code's difference from it on single points at a charge of −1, each with its own elements. That is because VASP's PAW files here are lighter."}, "values": {"host_band_gap_in_HSE06_eV": 2.27, "stable_charges": [1, -1], "further_charges_may_be_stable": true, "transition_levels": [{"charges": "+1/-1", "above_valence_band_eV": 1.04, "below_conduction_band_eV": 1.22}], "formation_energy_with_fermi_level_at_valence_band_top_eV": {"+1": 1.79, "0": 2.92, "-1": 3.87}, "formation_energy_with_fermi_level_in_mid_gap_eV": 2.74, "growth_for_these_energies": {"favours_the_defect": "most", "chemical_potentials_from_elements_at_0_K_eV": {"O": -5.02, "P": -0.76}, "in_equilibrium_with": ["the phases into which the crystal would decompose, in its place", "elemental In", "solid InP from the Materials Project", "solid AlP from the Materials Project", "solid Al₂O₃ from the Materials Project"]}}, "bader_charges": {"method": "Bader's partition of r²SCAN's density in our DFT code, on VASP's structures and spins, in units of e. They are usually much smaller than formal charges.", "by_the_cell's_charge": {"+1": {"guest": -1.66, "atom_that_it_replaces": -1.59, "nearest_neighbours": [{"element": "Al", "count": 2, "mean_charge": 2.3, "in_the_perfect_crystal": 2.2}]}, "−1": {"guest": -1.72, "atom_that_it_replaces": -1.59, "nearest_neighbours": [{"element": "Al", "count": 2, "mean_charge": 2.32, "in_the_perfect_crystal": 2.2}]}}}, "second_code": {"method": "Our DFT code repeated the stable states in r²SCAN as single points on VASP's structures and spins, with its own PAW files and its own energies of the elements. It then searched each for a lower electronic state, with the spin free and the atoms held. The structures, the band edges, any change in a larger supercell and any hydrogen-like estimate are taken from the first calculation, so those aren't checked.", "levels_above_valence_band": {"(+1/−1)": {"VASP_eV": 1.04, "dft_eV": 1.04, "difference_as_percent_of_the_gap": 0.1}}, "formation_energy_from_the_elements_in_mid_gap": {"VASP_eV": -1.62, "dft_eV": -1.53, "difference_as_percent": 6.0}, "search_by_charge": {"+1": "It found no state more than 0.05 eV lower.", "−1": "It found no state more than 0.05 eV lower."}}, "g0w0": {"method": "Our DFT code ran G₀W₀ from r²SCAN, without spin–orbit coupling, on the host's own cell, with a k-mesh of 4×4×3, and on the defect's closed shells, with the supercell's 48 sites and one k-point. A closed shell's quasiparticle gives the level with the atoms held, and our own code corrects that for the cell's size, taking its charge as a point. VASP's energy of the relaxation that follows is added where an electron leaves, and subtracted where one arrives. A level that takes several electrons at once is the mean of its steps. These levels weren't converged in the cell's size or checked against measurements, and a d or f level can depend strongly on the functional from which G₀W₀ starts.", "host's_gap_eV": 2.49, "levels": {"(+1/−1)": {"r²SCAN's_level_as_percent_of_HSE06's_gap": 46, "G₀W₀'s_level_above_its_valence_band_eV": 1.13, "as_percent_of_its_gap": 45, "steps": [{"from_charge": 1, "to_charge": 0, "G₀W₀'s_level_with_the_atoms_held_eV": 1.66, "r²SCAN's_relaxation_energy_eV": 0.43, "change_in_a_larger_supercell_eV": 0.01}, {"from_charge": -1, "to_charge": 0, "G₀W₀'s_level_with_the_atoms_held_eV": 0.49, "r²SCAN's_relaxation_energy_eV": 0.49, "change_in_a_larger_supercell_eV": 0.04}]}}}}, "HSE06": {"method": {"name": "HSE06 supercell at one k-point, with the atoms relaxed from where r²SCAN left them after a search in PBEsol, and corrected for its size, with r²SCAN's changes of energy in a larger supercell of 96 atoms", "program": "Our DFT code, after the semilocal runs in VASP 6.6.1, with our own scripts for the search, the relaxations and the size correction", "known_error": "As it's run here, 19 levels of single donors were 0.10 eV from measured ones on average, or 32% of their mean depth. It gave no value for 1 more, which may be the harder ones. The tests of the method as it's run here weren't blind: the calculation, and our rules for which values count, were refined after results on those cases had been seen, though nothing was fitted to them. With an earlier build of VASP, no larger supercell and the atoms held, a blind test missed our pass mark on 20 donors, whose depths were 0.13 eV from measured ones on average (59% of the mean depth)."}, "values": {"host_band_gap_eV": 2.27, "stable_charges": [1, -1], "transition_levels": [{"charges": "+1/-1", "above_valence_band_eV": 1.1, "below_conduction_band_eV": 1.17}]}}, "DD-RSH-CAM": {"method": {"name": "DD-RSH-CAM supercell at one k-point, with the atoms relaxed from where r²SCAN left them after a search in PBEsol, and corrected for its size, with r²SCAN's changes of energy in a larger supercell of 96 atoms", "program": "Our DFT code, after the semilocal runs in VASP 6.6.1, with our own scripts for the search, the relaxations and the size correction", "known_error": "As it's run here, 20 levels of single donors were 0.15 eV from measured ones on average, or 50% of their mean depth, and mostly too deep. The tests of the method as it's run here weren't blind: the calculation, and our rules for which values count, were refined after results on those cases had been seen, though nothing was fitted to them. With an earlier build of VASP, no larger supercell and the atoms held, a blind test missed our pass mark on 17 donors, whose depths were 0.19 eV from measured ones on average (79% of the mean depth)."}, "values": {"host_band_gap_eV": 2.38, "stable_charges": [1, -1], "transition_levels": [{"charges": "+1/-1", "above_valence_band_eV": 1.12, "below_conduction_band_eV": 1.25}]}}}, "formation_energy_from_the_elements_in_mid_gap": {"about": "The guest comes from its element at 0 K, and any atom that it replaces returns to its own, so no compound limits their chemical potentials. The Fermi level is in the middle of HSE06's gap, and each method has its own lowest charge there. The elements have r²SCAN's structures and magnetic orders in each method, but for weak moments and moves worth under 0.05 eV, and any change that r²SCAN found in a larger supercell is added in each. Unless it's noted otherwise, the r²SCAN and rev-vdW-DF2 values are VASP's, shifted by our DFT code's difference from it on single points in r²SCAN. The HSE06 value comes from the same code and supercells as its levels, with no dispersion forces. The rev-vdW-DF2 value comes from single points in VASP on r²SCAN's structures and spins, at each charge within 0.5 eV of the lowest in r²SCAN. HSE06's and rev-vdW-DF2's formation energies haven't been checked against measurements.", "r²SCAN": {"program": "VASP, shifted towards our DFT code", "charge": -1, "energy_eV": -1.53}, "HSE06": {"program": "our DFT code", "charge": -1, "energy_eV": -1.25, "by_charge_with_fermi_level_at_valence_band_top_eV": {"+1": -2.3, "−1": -0.11}}, "rev-vdW-DF2": {"program": "VASP, shifted towards our DFT code", "charge": -1, "energy_eV": -1.97}, "agreement": {"on_the_sign": "they agree", "spread_eV": 0.72, "spread_as_percent_of_the_mean_size": 45}}, "explaining_quantities": {"about": "These are for the first supercell, and the charges that came out stable, except those whose energy is only an estimate. Each functional relaxes from the last one's structure, and stops once it's predicted to gain under 8 meV more (16 in r²SCAN, after its first step), so distances may be a few hundredths of an Å off its own minimum, or still the last one's. One k-point can split bonds that should be equal, by as much as 6% for a soft centre in a narrow gap, and so a splitting of that size doesn't show a real distortion. A guest's move off its site may be false too. Orbitals are Kohn–Sham ones at the supercell's one k-point, which misses the band edges, and count from that functional's own valence-band top with no correction for the cell's charge, so they aren't transition levels. The nearest atoms needn't all be bonded.", "host_band_edges_on_r²SCAN's_structure_with_the_mean_potentials_aligned": {"r²SCAN": {"valence_band_top_eV": 0.0, "conduction_band_bottom_eV": 1.92}, "HSE06": {"valence_band_top_eV": -0.27, "conduction_band_bottom_eV": 2.0}}, "host_static_permittivity_in_r²SCAN_principal_values": [10.9, 10.9, 11.0], "r²SCAN": {"moments_and_shares": "within VASP's atomic spheres", "nearest_atoms_of_the_replaced_atom_Å": {"Al": [2.39, 2.39], "In": [2.54, 2.54]}, "by_charge": {"+1": {"nearest_atoms_Å": {"Al": [1.86, 1.86], "In": [2.85, 2.87]}, "guest_off_its_site_Å": 0.32, "largest_move_of_a_host_atom_Å": 0.37, "the_cell's_moment_μB": 0, "highest_filled_orbital": {"eV": -0.34, "percent_on_the_guest": 0}, "lowest_empty_orbital": {"eV": 1.33, "percent_on_the_guest": 10}}, "-1": {"nearest_atoms_Å": {"Al": [1.76, 1.77], "In": [2.93, 2.97]}, "guest_off_its_site_Å": 0.94, "largest_move_of_a_host_atom_Å": 0.51, "the_cell's_moment_μB": 0, "highest_filled_orbital": {"eV": 0.14, "percent_on_the_guest": 13}, "lowest_empty_orbital": {"eV": 2.15, "percent_on_the_guest": 2}}}}, "HSE06": {"moments_and_shares": "Hirshfeld's and Voronoi's, in our DFT code", "nearest_atoms_of_the_replaced_atom_Å": {"Al": [2.39, 2.39], "In": [2.54, 2.54]}, "by_charge": {"+1": {"nearest_atoms_Å": {"Al": [1.79, 1.79], "In": [3.21, 3.3]}, "guest_off_its_site_Å": 0.53, "largest_move_of_a_host_atom_Å": 0.39, "the_cell's_moment_μB": 0, "highest_filled_orbital": {"eV": -0.38, "percent_on_the_guest": 0}, "lowest_empty_orbital": {"eV": 1.99, "percent_on_the_guest": 9}}, "-1": {"nearest_atoms_Å": {"Al": [1.76, 1.76], "In": [2.96, 3.0]}, "guest_off_its_site_Å": 0.96, "largest_move_of_a_host_atom_Å": 0.53, "the_cell's_moment_μB": 0, "highest_filled_orbital": {"eV": 0.08, "percent_on_the_guest": 8}, "lowest_empty_orbital": {"eV": 2.52, "percent_on_the_guest": 2}}}}, "DD-RSH-CAM": {"moments_and_shares": "Hirshfeld's and Voronoi's, in our DFT code", "nearest_atoms_of_the_replaced_atom_Å": {"Al": [2.39, 2.39], "In": [2.54, 2.54]}, "by_charge": {"+1": {"nearest_atoms_Å": {"Al": [1.76, 1.77], "In": [3.17, 3.26]}, "guest_off_its_site_Å": 0.54, "largest_move_of_a_host_atom_Å": 0.4, "the_cell's_moment_μB": 0, "highest_filled_orbital": {"eV": -0.37, "percent_on_the_guest": 0}, "lowest_empty_orbital": {"eV": 2.04, "percent_on_the_guest": 9}}, "-1": {"nearest_atoms_Å": {"Al": [1.72, 1.72], "In": [3.0, 3.05]}, "guest_off_its_site_Å": 0.98, "largest_move_of_a_host_atom_Å": 0.51, "the_cell's_moment_μB": 0, "highest_filled_orbital": {"eV": 0.09, "percent_on_the_guest": 7}, "lowest_empty_orbital": {"eV": 2.66, "percent_on_the_guest": 2}}}}}, "structure": {"host": {"relaxed_in": "r²SCAN", "relaxed_by": "our DFT code", "cell": {"a": 4.016, "c": 5.694}, "sites": [["In", "1a", 0, 0, 0], ["Al", "1c", 0.5, 0.5, 0.5], ["P", "2g", 0, 0.5, 0.2724]], "starting_structure": "a calculated one, made by putting other elements into a structure from the Materials Project or the Crystallography Open Database and relaxing it with the learned potential PET-OMat"}, "defect_in_r²SCAN": {"supercell_vectors_Å": [[-4.016, -8.033, -5.694], [4.016, -8.033, 5.694], [-8.033, 4.016, 5.694]], "the_16_nearest_atoms_from_the_guest_by_charge_Å": {"+1": [["Al", 1.66, -0.01, 0.85], ["Al", -1.65, 0.0, 0.87], ["In", 0.0, 2.11, -1.91], ["In", 0.03, -2.13, -1.93], ["P", 1.93, -1.99, 2.21], ["P", 1.95, 1.98, 2.21], ["P", -1.94, 1.97, 2.23], ["P", -1.95, -1.98, 2.21], ["P", -3.83, 0.01, -0.29], ["P", 3.84, -0.02, -0.32], ["P", -0.03, -4.04, -0.31], ["P", 0.01, 4.04, -0.3], ["In", -0.01, -2.03, 3.84], ["In", 0.0, 2.02, 3.85], ["P", 2.02, 1.98, -3.4], ["P", -2.01, -1.98, -3.41]], "-1": [["Al", -1.69, -0.01, 0.52], ["Al", 1.69, -0.01, 0.52], ["In", -0.02, 1.47, -2.54], ["In", -0.03, -1.54, -2.54], ["P", 1.99, 2.03, 1.72], ["P", 2.0, -2.06, 1.7], ["P", -2.01, 2.01, 1.75], ["P", -2.0, -2.04, 1.73], ["In", 0.01, -2.07, 3.27], ["P", 0.03, 3.73, -1.01], ["In", 0.0, 2.04, 3.29], ["P", -3.78, -0.03, -0.88], ["P", 3.79, -0.01, -0.87], ["P", -0.04, -3.78, -1.0], ["Al", -1.93, 3.94, 0.37], ["Al", 2.03, 3.95, 0.31]]}}}, "notes": {"on all the methods": ["Charges from +1 to −1 were calculated, in a supercell of 48 atoms whose images lie 10.6 Å apart. There, at one mean-value k-point, away from Γ, VASP relaxed 39 defect structures with PBEsol, and then, with r²SCAN, the best at each charge that the defect held. A relaxation stops, often at its first step in the second functional, once it is predicted to gain under 4 meV more in the first or 8 meV in the second (16 after its first step), and that gain is counted. One that runs out of steps may have up to 50 meV left. The size correction (after Kumagai and Oba) uses a static permittivity of 10.9 to 11.0 by axis. Of the structures in PBEsol, 28 began from random distortions, at charges of +1, 0 and −1. Where PBEsol left other forms near the best there, the lowest few were relaxed in r²SCAN too. Last, one in PBEsol began from the best structure of a nearby charge. That stage found no clearly lower state that is counted. Since the first supercell's size can decide between close structures, two more of them, at a charge of +1, were relaxed in r²SCAN in a larger one too. No clearly lower state came of that.", "Only the nearest neighbours are listed, so longer bonds may be left out.", "Every value leaves out spin–orbit coupling, which in r²SCAN narrows the host's gap by 0.05 eV (3%).", "The host was relaxed with its symmetry kept. On a coarser k-mesh that both codes took, VASP's gap with the supercell's PAW files differs from our DFT code's in HSE06 by +0.003 eV (+0.1%), and in DD-RSH-CAM by +0.011 eV (+0.5%).", "DD-RSH-CAM's share of exact exchange comes from the electronic permittivity in r²SCAN, and wasn't made self-consistent. Fitted to the screening in the random-phase approximation on r²SCAN's bands, its inverse range is 1.22 Å⁻¹.", "The search can still miss a lower structure. In 91 settled defects of a random sample, twelve further random starting structures at each charge that they held lowered the least energy at some Fermi level by over 0.1 eV in 11, in r²SCAN's first supercell. The median of those falls was 0.4 eV (17% of the gap), and the largest 1.9 eV. Counting unstable charges too, 27 of 424 states fell by over 0.1 eV. This record's values include no such further random structures.", "To scale any error here, 0.1 eV is 4.4% of this crystal's gap in HSE06. The tests and other runs of ours that the methods' notes cite mostly used earlier builds of the programs."], "on r²SCAN": ["Aligned by the mean electrostatic potential, HSE06's valence-band top lies 0.27 eV below r²SCAN's, and its conduction-band bottom 0.08 eV above r²SCAN's, whose gap is 1.92 eV with the supercell's settings. Unless it is said below, a deep level stays put while those edges move, so its depth changes by that edge's shift.", "With r²SCAN, VASP also relaxed the states that are stable or nearly so in a larger supercell, of 96 atoms whose images lie 13.9 Å apart, and corrected them likewise. That changed their energies by +0.05 eV at +1, +0.05 eV at 0 and +0.10 eV at −1. The results include those changes, while the structures and the relaxation that follows a capture are the first cell's. Any other charge takes the change of the nearest one that was repeated. Counting from the valence-band top, the first cell alone gave (+1/−1) at 1.02 eV.", "The level (+1/−1) takes more than one electron at once, but there the charge 0 lies 0.09 eV higher, so near that a negative U isn't shown.", "At a charge of +1, it has 2 Al at 1.86 Å, where P had 2 Al at 2.39 Å and 2 In at 2.54 Å (of which 2 In are now 2.86 Å away), and lies 0.3 Å off the site. At a charge of −1, it has 2 Al at 1.77 Å, where P had 2 Al at 2.39 Å and 2 In at 2.54 Å (of which 2 In are now 2.93 to 2.97 Å away), and lies 0.9 Å off the site.", "These energies put the crystal 14 meV per atom above its competing phases of other formulas, which is within the functional's error, so it is taken as level with them, which narrows the chemical potentials' range or fixes them.", "The atoms then move, by 5.4 amu^½ Å in mass-weighted distance, and give 0.43 eV to phonons, so the emission peaks at 0.70 eV. Of that relaxation, 0.05 eV is the correction for the cell's size, mostly for the ions' polarisation beyond it. The motion and its forces are only those within the cell. By the forces that set off that motion, the phonons' mean energy is 28 meV, and so the Huang–Rhys factor is 15. That makes the band 0.26 eV wide at half its height in the cold, and 0.37 eV at 300 K. The two states' parabolas cross 0.28 eV up, which is the classical barrier to capture without light. Any error in HSE06's gap passes into these energies. That isn't among the levels above, since the state at a charge of 0 misses being stable by 0.09 eV where it comes nearest. In that state, with one unpaired electron and 61% of the atoms' spin on two In and one O, it has 2 Al at 1.81 Å, where P had 2 Al at 2.39 Å and 2 In at 2.54 Å (of which 2 In are now 2.79 to 2.86 Å away), and lies 0.6 Å off the site. Stiff modes rule the phonons' mean energy, so the Huang–Rhys factor is a lower bound. In our tests of an earlier version of this method in GaN, emission peaks were 0.15 to 0.9 eV too low, or 4 to 26% of its gap.", "These further numbers aren't settled. At a charge of 0 the search for a trapped hole found one that is bound by 0.88 eV, but only 23% of it lies on its leading atom. The distortion that traps the hole costs 0.63 eV, so that its light would peak at 0.76 eV.", "O₂ is taken as no richer than at 1000 K and 1 bar, and all else is at 0 K.", "The chemical potentials rest on energies at 0 K in r²SCAN, by our DFT code, of the elements, the host and any competing phases, each relaxed within its symmetry and searched for lower magnetic states in small cells. Those phases were picked from lists of known and predicted crystals by earlier calculations and learned potentials' estimates, so one may have been missed. Unmeasured cells that seem to be only the host with a little of the guest weren't counted."], "on HSE06": ["Our DFT code then relaxed the perfect cell and three of the defect's structures in HSE06, on the same lattice. The perfect cell's atoms hardly moved. The valence-band top and the gap of 2.27 eV are HSE06's by our DFT code for the crystal's own cell, whose atoms were relaxed likewise, but on a k-mesh and with its symmetry kept. That hardly changed the gap.", "At each structure's end our DFT code searched for a lower electronic state, with the net spin free. The atoms were held in that search, so it can miss a state that is lower only once they have moved. For the states that count it found none more than 0.03 eV lower.", "With r²SCAN, VASP also relaxed the states that are stable or nearly so in a larger supercell, of 96 atoms whose images lie 13.9 Å apart, and corrected them likewise. That changed their energies by +0.05 eV at +1, +0.05 eV at 0 and +0.10 eV at −1. HSE06 wasn't run in that cell, and its energies at those charges are given the same changes. Any other charge takes the change of the nearest one that was repeated.", "As the Fermi level rises through the gap, the defect's charge goes from +1 to −1. (+1/−1) lies 1.10 eV above the valence-band top and 1.17 eV below the conduction-band bottom. It takes more than one electron at once (negative U), and there the charge 0 lies 0.16 eV higher.", "Counting from the valence-band top, the study from r²SCAN's energies, in the same gap, has (+1/−1) at 1.04 eV.", "At a charge of +1, it has 2 Al at 1.79 Å, where P had 2 Al at 2.39 Å and 2 In at 2.54 Å (of which 2 In are now 3.21 to 3.30 Å away), and lies 0.5 Å off the site. At a charge of −1, it has 2 Al at 1.76 Å, where P had 2 Al at 2.39 Å and 2 In at 2.54 Å (of which 2 In are now 2.96 to 3.00 Å away), and lies 1.0 Å off the site.", "The defect's own relaxation in HSE06 gained 0.09 eV at +1, 0.01 eV at 0 and 0.02 eV at −1.", "The following capture's numbers are only for information, and aren't settled, since one of its two states isn't counted as stable. At a charge of 0 the defect can capture a hole from the valence-band top, which frees 1.25 eV. The atoms then move, by 8.0 amu^½ Å in mass-weighted distance, and give 0.70 eV to phonons, so the emission peaks at 0.55 eV. Of that relaxation, 0.08 eV is the correction for the cell's size, mostly for the ions' polarisation beyond it. The motion and its forces are only those within the cell. By the forces that set off that motion, the phonons' mean energy is 23 meV, and so the Huang–Rhys factor is 30. That makes the band 0.30 eV wide at half its height in the cold, and 0.46 eV at 300 K. The two states' parabolas cross 0.11 eV up, which is the classical barrier to capture without light. Any error in HSE06's gap passes into these energies. This capture is at the level (+1/0), 1.25 eV above the valence-band top and 1.01 eV below the conduction-band bottom. That isn't among the levels above, since the state at a charge of 0 misses being stable by 0.16 eV where it comes nearest. In that state, with one unpaired electron and 44% of the atoms' spin on two In, it has 2 Al at 1.81 Å, where P had 2 Al at 2.39 Å and 2 In at 2.54 Å (of which 2 In are now 2.82 to 2.89 Å away), and lies 0.6 Å off the site."], "on DD-RSH-CAM": ["Our DFT code then relaxed the perfect cell and three of the defect's structures in DD-RSH-CAM, on the same lattice. The perfect cell's atoms moved by up to 0.01 Å, which gained 0.00 eV, and the defect's structures were given the same moves beforehand. The valence-band top and the gap of 2.38 eV are DD-RSH-CAM's by our DFT code for the crystal's own cell, whose atoms were relaxed likewise, but on a k-mesh and with its symmetry kept. That hardly changed the gap. DD-RSH-CAM's share of exact exchange falls from 100% at short range to 12% at long range, which is the inverse of the crystal's electronic permittivity, and is half way between at 0.4 Å.", "At each structure's end our DFT code searched for a lower electronic state, with the net spin free. The atoms were held in that search, so it can miss a state that is lower only once they have moved. For the states that count it found none more than 0.03 eV lower.", "With r²SCAN, VASP also relaxed the states that are stable or nearly so in a larger supercell, of 96 atoms whose images lie 13.9 Å apart, and corrected them likewise. That changed their energies by +0.05 eV at +1, +0.05 eV at 0 and +0.10 eV at −1. DD-RSH-CAM wasn't run in that cell, and its energies at those charges are given the same changes. Any other charge takes the change of the nearest one that was repeated.", "As the Fermi level rises through the gap, the defect's charge goes from +1 to −1. (+1/−1) lies 1.12 eV above the valence-band top and 1.25 eV below the conduction-band bottom. It takes more than one electron at once (negative U), and there the charge 0 lies 0.14 eV higher.", "Counting from the valence-band top, the study from r²SCAN's energies, in HSE06's gap of 2.3 eV, has (+1/−1) at 1.04 eV. That puts (+1/−1) 1.22 eV below HSE06's conduction-band bottom.", "At a charge of +1, it has 2 Al at 1.77 Å, where P had 2 Al at 2.39 Å and 2 In at 2.54 Å (of which 2 In are now 3.17 to 3.26 Å away), and lies 0.5 Å off the site. At a charge of −1, it has 2 Al at 1.72 Å, where P had 2 Al at 2.39 Å and 2 In at 2.54 Å (of which 2 In are now 3.00 to 3.05 Å away), and lies 1.0 Å off the site.", "The defect's own relaxation in DD-RSH-CAM gained 0.11 eV at +1, 0.04 eV at 0 and 0.04 eV at −1.", "The following capture's numbers are only for information, and aren't settled, since one of its two states isn't counted as stable. At a charge of 0 the defect can capture a hole from the valence-band top, which frees 1.26 eV. The atoms then move, by 7.1 amu^½ Å in mass-weighted distance, and give 0.68 eV to phonons, so the emission peaks at 0.57 eV. Of that relaxation, 0.07 eV is the correction for the cell's size, mostly for the ions' polarisation beyond it. The motion and its forces are only those within the cell. By the forces that set off that motion, the phonons' mean energy is 25 meV, and so the Huang–Rhys factor is 27. That makes the band 0.31 eV wide at half its height in the cold, and 0.46 eV at 300 K. The two states' parabolas cross 0.12 eV up, which is the classical barrier to capture without light. Any error in DD-RSH-CAM's gap passes into these energies. This capture is at the level (+1/0), 1.26 eV above the valence-band top and 1.12 eV below the conduction-band bottom. That isn't among the levels above, since the state at a charge of 0 misses being stable by 0.14 eV where it comes nearest. In that state, with one unpaired electron and 45% of the atoms' spin on two In, it has 2 Al at 1.76 Å, where P had 2 Al at 2.39 Å and 2 In at 2.54 Å (of which 2 In are now 2.88 to 2.97 Å away), and lies 0.6 Å off the site."]}, "run_times": ["HSE06 single point, with a search for lower states, in our DFT code, 2 runs (48 atoms): 112 to 394 s each on 8 vCPUs (Intel Xeon).", "HSE06 relaxation, with a search for lower states, in our DFT code, 4 runs (48 atoms): 94 to 916 s each on 8 vCPUs (AMD EPYC, Intel Xeon).", "HSE06 band edges of the host in our DFT code, 2 runs (4 atoms): 7 s each on 16 vCPUs (AMD EPYC).", "HSE06 relaxation of the host's own cell in our DFT code (4 atoms): 10 s on 8 vCPUs (Intel Xeon).", "DD-RSH-CAM single point, with a search for lower states, in our DFT code, 2 runs (48 atoms): 123 to 434 s each on 8 vCPUs (Intel Xeon).", "DD-RSH-CAM relaxation, with a search for lower states, in our DFT code, 4 runs (48 atoms): 153 to 939 s each on 8 vCPUs (AMD EPYC).", "DD-RSH-CAM band edges of the host in our DFT code, 2 runs (4 atoms): 8 to 10 s each on 16 vCPUs (AMD EPYC).", "DD-RSH-CAM relaxation of the host's own cell in our DFT code (4 atoms): 28 s on 8 vCPUs (Intel Xeon).", "HSE06 single point of a reference in our DFT code, 2 runs (2 to 4 atoms): 10 to 20 s each on 8 vCPUs (AMD EPYC).", "r²SCAN single point, with a search for lower states, in our DFT code, 3 runs (48 atoms): 46 to 100 s each on 8 vCPUs (Intel Xeon).", "r²SCAN single point of a reference in our DFT code, 2 runs (2 to 4 atoms): 3 to 9 s each on 8 vCPUs (AMD EPYC).", "G₀W₀ of the host in our DFT code (4 atoms): 13 s on 16 vCPUs (Intel Xeon).", "G₀W₀ of a doped supercell in our DFT code, 2 runs (48 atoms): 82 to 84 s each on 16 vCPUs (Intel Xeon)."]}